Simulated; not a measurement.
{"formula": "C8H8N18O8", "space_group": "P-1", "property": "refractive index and optical absorption", "method": {"name": "r²SCAN+rVV10 by independent particles, moved to HSE06's gap, without excitons, local fields, phonons or spin–orbit coupling", "program": "dft", "known_error": "In our tests on three crystals of molecules or rare-gas atoms the refractive index was 6 to 9% too high, partly because their relaxed cells are denser than the measured ones."}, "notes": ["Local fields, which are strong in a molecule or a molecular ion, would lower the index most along its bonds, and can halve the birefringence, though they hardly changed a carbonate's.", "The onsets rest on HSE06's gap, which is too narrow in such crystals, and leave out excitons, which lower a real edge and so take back much of that error, or reverse it. In our two tests, that gap lay 0.3 and 0.4 eV above the measured edge of absorption."], "caution": "The crystal's structure or ground state is in some doubt; see the notes after the results.", "values": {"refractive_index_at_long_wavelengths": 1.84, "electronic_permittivity": 3.38, "refractive_index_at_589_nm": 1.92, "refractive_index_at_589_nm_by_polarisation": {"at 40° from b": 1.45, "at 35° from a": 2.05, "at 19° from c": 2.18}, "birefringence_at_long_wavelengths": 0.609, "birefringence_at_589_nm": 0.726, "abbe_number": 11, "onset_of_direct_absorption_at_1_per_μm_eV": 2.92, "onset_above_band_gap_eV": 0.05, "onset_of_direct_absorption_at_10_per_μm_eV": 3.16, "direct_absorption_at_589_nm_per_μm": 0, "efficiency_of_an_ideal_solar_cell_0.5_μm_thick_by_direct_absorption_percent": 5.2}, "structure": {"cell": {"a": 7.411, "b": 7.641, "c": 7.954, "alpha": 75.36, "beta": 76, "gamma": 74.8}, "sites": [["C", "2i", 0.0117, 0.4642, 0.4218], ["C", "2i", 0.1117, 0.3268, 0.2147], ["C", "2i", 0.2656, 0.9012, 0.5749], ["C", "2i", 0.3593, 0.7671, 0.3618], ["H", "2i", 0.0276, 0.0595, 0.6844], ["H", "2i", 0.2103, 0.9922, 0.8058], ["H", "2i", 0.2635, 0.4226, 0.6496], ["H", "2i", 0.4656, 0.2171, 0.3364], ["O", "2i", 0.1781, 0.1828, 0.9813], ["O", "2i", 0.2256, 0.761, 0.1346], ["O", "2i", 0.399, 0.1421, 0.1328], ["O", "2i", 0.5037, 0.5819, 0.1625], ["N", "2i", 0.0646, 0.5916, 0.8073], ["N", "2i", 0.1264, 0.5029, 0.6735], ["N", "2i", 0.1673, 0.3554, 0.3517], ["N", "2i", 0.167, 1.0058, 0.6913], ["N", "2i", 0.2068, 0.8808, 0.4352], ["N", "2i", 0.2381, 0.2092, 0.1006], ["N", "2i", 0.3639, 0.699, 0.2077], ["N", "2i", 0.4469, 0.8013, 0.5763], ["N", "2i", 0.4922, 0.2864, 0.5608]], "relaxed_in": "r²SCAN+rVV10", "starting_structure": "a measured one from the Crystallography Open Database"}, "ground_state": {"method": "r²SCAN+rVV10", "program": "dft", "energy_above_hull_meV_per_atom": 479, "magnetic_order": "none"}, "notes_on_the_results": {"notes": ["Every transition is moved up by 0.97 eV, which makes the least direct gap 2.87 eV, as in HSE06. That is also its band gap, to within 0.02 eV.", "The transition across r²SCAN+rVV10's least direct gap, at Γ, is forbidden or nearly so: its Kane energy 2|p|²/m is under 0.01 eV. The first transition at that point whose mean Kane energy is 1 eV or more lies 2.54 eV higher.", "Some polarisation reaches 1 per μm at 2.89 eV, and at 3.17 eV all of them do, a spread of 0.28 eV. The first polarisation lies at 26° from b and the last at 54° from b, 80° apart.", "Up to 10 eV, the mean ε₂, smoothed by 0.1 eV, has peaks of 1.8 at 3.3 eV, 2.2 at 4.1 eV, 4.3 at 5.4 eV and 3.1 at 6.5 eV.", "Sunlight (AM1.5G) offers 2.7 mA/cm² above the band gap of 2.86 eV, of which a film 500 nm thick on a mirror, with no reflection at its front, absorbs 2.2. With only the radiative loss of a perfect absorber with that gap, a film's efficiency would be 5.2%.", "The remaining notes are on the crystal's structure and ground state.", "In our tests on crystals of molecules, so narrow a gap in r²SCAN+rVV10 was typically 25 to 40% narrower than HSE06's, which may itself be too narrow."]}, "run_times": {"this_property": ["HSE06 single point with band energies (42 atoms, 3×3×3 k-mesh, bands at 8 k-points): 2.0 min on 16 vCPUs (Intel Xeon).", "r²SCAN+rVV10 single point with independent-particle optics (42 atoms, 45 k-points, 190 bands, k·p interpolation between the k-points): 28 s on 16 vCPUs (AMD EPYC).", "r²SCAN+rVV10 single point with independent-particle optics (42 atoms, 45 k-points, 1 k-point for the optics, 55 empty bands): 41 s on 16 vCPUs (Intel Xeon).", "Together these used 51 vCPU-minutes."]}}